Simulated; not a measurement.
{"formula": "Sc2S3", "space_group": "R-3", "property": "infrared spectrum", "method": {"name": "r²SCAN, from the harmonic vibrations at Γ and the Born charges", "program": "dft", "known_error": "In our tests of r²SCAN on 200 measured infrared and Raman lines of 41 crystals, half of the frequencies were within 1.6% and nine in ten within 7%, soft ones worst, but no intensity was compared with a measurement."}, "notes": ["By symmetry, the optical modes are 4Ag + 4Eg, seen in Raman spectra alone; and 5Au + 5Eu, seen in infrared spectra alone.", "Only a few kinds of bond are examined in naming a mode's motion, so it may also stretch others.", "The lines are at their harmonic, transverse frequencies. Stability away from Γ wasn't calculated. Intensities are areas, averaged over directions and for a mole of the formula as it's written. A relative one has the largest as 100, and is null where symmetry forbids the line. Brackets give the direction of the field that is absorbed. Only the main shares of the kinetic energy are given.", "The remaining notes are on the crystal's structure and ground state.", "The gap in r²SCAN is typically 20 to 30% too narrow, by our tests."], "caution": "The crystal's structure or ground state is in some doubt; see the notes after the results.", "structure": {"cell": {"a": 6.425, "c": 18.255}, "sites": [["Sc", "3a", 0, 0, 0], ["Sc", "3b", 0, 0, 0.5], ["Sc", "6c", 0, 0, 0.1816], ["S", "18f", 0.0121, 0.3202, 0.0884]], "relaxed_in": "r²SCAN", "starting_structure": "a calculated one from the Alexandria database"}, "values": {"infrared_active_lines": 10, "strongest_line_cm-1": 245, "its_intensity_km_per_mol": 1426, "total_intensity_km_per_mol": 4275, "highest_polar_longitudinal_frequency_cm-1": 407, "lines": [{"frequency_cm-1": 131, "symmetry": "Au (∥ c)", "relative_intensity": 0, "raman_active": false, "kinetic_energy": "Sc 71%, S 29%"}, {"frequency_cm-1": 138, "symmetry": "Eu (⊥ c)", "relative_intensity": 2, "raman_active": false, "kinetic_energy": "Sc 87%"}, {"frequency_cm-1": 158, "symmetry": "Ag", "relative_intensity": null, "raman_active": true, "kinetic_energy": "Sc 65%, S 35%"}, {"frequency_cm-1": 185, "symmetry": "Eu (⊥ c)", "relative_intensity": 29, "raman_active": false, "kinetic_energy": "S 76%, Sc 24%"}, {"frequency_cm-1": 188, "symmetry": "Eg", "relative_intensity": null, "raman_active": true, "kinetic_energy": "S 70%, Sc 30%"}, {"frequency_cm-1": 204, "symmetry": "Au (∥ c)", "relative_intensity": 53, "raman_active": false, "kinetic_energy": "Sc 61%, S 39%"}, {"frequency_cm-1": 215, "symmetry": "Eg", "relative_intensity": null, "raman_active": true, "kinetic_energy": "S 78%, Sc 22%"}, {"frequency_cm-1": 245, "symmetry": "Eu (⊥ c)", "relative_intensity": 100, "raman_active": false, "kinetic_energy": "S 58%, Sc 42%", "motion": "stretches Sc–S"}, {"frequency_cm-1": 250, "symmetry": "Ag", "relative_intensity": null, "raman_active": true, "kinetic_energy": "S 67%, Sc 33%", "motion": "stretches Sc–S"}, {"frequency_cm-1": 250, "symmetry": "Au (∥ c)", "relative_intensity": 7, "raman_active": false, "kinetic_energy": "S 70%, Sc 30%", "motion": "stretches Sc–S"}, {"frequency_cm-1": 254, "symmetry": "Eg", "relative_intensity": null, "raman_active": true, "kinetic_energy": "S 85%"}, {"frequency_cm-1": 266, "symmetry": "Eu (⊥ c)", "relative_intensity": 58, "raman_active": false, "kinetic_energy": "Sc 72%, S 28%"}, {"frequency_cm-1": 270, "symmetry": "Ag", "relative_intensity": null, "raman_active": true, "kinetic_energy": "S 99%"}, {"frequency_cm-1": 303, "symmetry": "Eu (⊥ c)", "relative_intensity": 21, "raman_active": false, "kinetic_energy": "S 74%, Sc 26%", "motion": "stretches Sc–S"}, {"frequency_cm-1": 304, "symmetry": "Eg", "relative_intensity": null, "raman_active": true, "kinetic_energy": "S 68%, Sc 32%", "motion": "stretches Sc–S"}, {"frequency_cm-1": 311, "symmetry": "Au (∥ c)", "relative_intensity": 21, "raman_active": false, "kinetic_energy": "S 90%", "motion": "stretches Sc–S"}, {"frequency_cm-1": 350, "symmetry": "Au (∥ c)", "relative_intensity": 8, "raman_active": false, "kinetic_energy": "Sc 79%, S 21%"}, {"frequency_cm-1": 353, "symmetry": "Ag", "relative_intensity": null, "raman_active": true, "kinetic_energy": "S 99%", "motion": "stretches Sc–S"}]}, "ground_state": {"method": "r²SCAN", "program": "dft", "energy_above_hull_meV_per_atom": 22, "magnetic_order": "none"}, "notes_on_the_results": {"notes": ["The Born charges, as means over directions and each element's atoms, are 3.93 for Sc and −2.62 for S. A line's dipole needn't follow from the mean Born charges, since their principal values run from 2.30 to 6.84 for Sc and from −3.71 to −1.68 for S.", "The remaining notes are on the crystal's structure and ground state.", "The crystal lies 22 meV per atom above another structure of this formula, one from the Materials Project in space group Fddd."]}, "run_times": {"this_property": ["r²SCAN DFPT Γ-point phonons, permittivity and Born charges with their ground state (10 atoms, 81 k-points, further k-points of its own for the field's response): 25 s on 16 vCPUs (AMD EPYC)."]}}